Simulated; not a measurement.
{"formula": "Sc4AgGaAl2", "space_group": "R-3m", "property": "surface energy and work function", "of": {"face": "(0 0 0 1)", "termination": "half a plane of Ag, with Sc at 1.02 Å beneath it as cut"}, "method": {"name": "r²SCAN on a slab", "program": "dft", "known_error": "In our r²SCAN tests, work functions were 0.2 eV too low on average and up to 0.7 (37 faces of 16 crystals), and five elements' mean surface energies within 21% of measurement; compounds' are untested."}, "notes": ["The surface stress is rough: in our test on one face of a metal, it went from 0.8 to 1.9 N/m with the mesh and the thickness.", "The cut leaves half of one plane on each side, and a face that ends in a whole plane can have very different values.", "The cut breaks 20.1 Sc–Ag (2.95 to 2.97 Å), 15.1 Ag–Al (3.35 Å), 15.1 Sc–Sc (3.43 Å) and 10.1 Sc–Al (2.91 Å) bonds per nm², for the two new faces together.", "The slab is bare and stoichiometric. A learned potential (PET-OMat) chose its cut and starting positions, from which r²SCAN relaxed it. A reconstruction may have been missed, and no other thickness was tried."], "values": {"surface_energy_J_per_m2": 1.34, "work_function_eV": 3.28, "tensile_surface_stress_averaged_over_directions_N_per_m": 1.2, "outer_atoms_move_out_from_slab_middle_A": {"Ag": -0.43}}, "structure": {"cell": {"a": 4.789, "c": 23.502}, "sites": [["Sc", "6c", 0, 0, 0.1263], ["Sc", "6c", 0, 0, 0.3766], ["Ag", "3a", 0, 0, 0], ["Ga", "3b", 0, 0, 0.5], ["Al", "6c", 0, 0, 0.2527]], "relaxed_in": "r²SCAN", "starting_structure": "a calculated one from the Alexandria database", "slab": {"atoms": 32, "thickness_A": 15.7, "surface_cell": {"a": 4.79, "b": 8.3, "gamma": 90.0}}}, "ground_state": {"method": "r²SCAN", "program": "dft", "energy_above_hull_meV_per_atom": 45, "magnetic_order": "none"}, "notes_on_the_results": {"notes": ["Another cut of this face gives 1.38 J/m², as the mean of its two sides."]}, "run_times": {"this_property": ["The learned potential PET-OMat, first guess at the structure, which DFT may not use (8 atoms): 8 s on 4 vCPUs (Intel Xeon).", "The learned potential PET-OMat, screening and relaxations of candidate slabs, 3 runs (at most 112 atoms): from 44 s (1 face) to 4.3 min (15 faces) on 16 vCPUs (AMD EPYC), summing to 5.8 min.", "r²SCAN relaxation in a fixed cell, 6 runs (cell with vacuum): from 22 s (16 atoms, 64 k-points, 5 steps) to 4.5 min (48 atoms, 20 k-points, 6 steps) on 16 vCPUs (Intel Xeon), summing to 11 min.", "r²SCAN single point, 11 runs: from 15 s (8 atoms, 1,296 k-points) to 2.5 min (48 atoms, 42 k-points, cell with vacuum) on 16 vCPUs, summing to 14 min.", "Together these used 8.2 vCPU-hours.", "These runs were for 6 cuts of its faces together."]}}